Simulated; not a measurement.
{"material": "amorphous SiO₂/largely crystalline HfO₂ with an oxide layer of 50% Ta and 50% Y, at 3.6×10¹⁴ cations/cm²", "family": "thinner and thicker dipole layers between amorphous silica and largely crystalline hafnia", "design": {"dopant": "Y", "codopant": "Ta", "share": 50, "cations": 4}, "added_cations_1e14_per_cm2": {"Ta": 1.81, "Y": 1.81}, "method": "Learned potentials made this structure. NEP89 quenched the two films, and PET-MAD relaxed them, and then, with every mass set to 25 u, melted the middle of the stack at 5000 K, held it at 3200 K for 4.5 ps, cooled it to 1400 K in 9 ps and then to 100 K, and relaxed it. r²SCAN at 500 eV (PAW, Γ point, dipole correction) then relaxed it for up to 12 steps, towards 0.12 eV/Å. Atoms tagged 0 stayed where the potentials put them, and those tagged 2 moved as one body. The undoped stacks' and crystalline oxides' values were calculated beforehand in the DFT code, with the same PAW files. A threshold shift is the vacuum step of a blank, which is the same stack with a layer of HfO₂, less this stack's. The blank's layer has as many cations as this one. What HSE06 adds to the blank is taken from a blank with eight. No cell was tested for whether bonds still join the silica to the hafnia.", "check_against_measurements": "At this dose the method failed its check. With La, Al and Y, mean shifts from the blank were 0.165 V off, where predicting no shift gives 0.166, though the three came out in the measured order. From the stack with no layer, which wasn't the check's zero, they were 0.05 V off. The measured values were interpolated or scaled from other doses, and the other elements and quantities are unchecked at this one. Measured with Ta alone, in other stacks: about +0.1 V from a cap of unknown dose (Sato et al., VLSI Symposium 2008). Measured with Y alone, in other stacks: −0.14 V for 0.1 nm of its oxide, and −0.22 V for 0.7 nm (Zheng et al., IEEE Transactions on Electron Devices, 2022).", "limits": "There is no silicon channel, gate metal or fixed charge, and the layer was put at the interface by hand. The potentials have no explicit long-range electrostatics. PET-MAD's energies favour large dipoles more than r²SCAN's do, so it probably exaggerates differences between layers. The slab's free faces can set its gap. The melt's height is fixed by an assumed volume for each oxide, which the added thickness mostly repeats.", "note": "This is one small glass. Its step scatters from glass to glass by 0.6 to 1.2 V, depending on the layer, so only the mean of many is a prediction. A state's shares are as the DFT code divides it among the atoms, and another division would give other shares.", "zero_of_the_shifts": "The blank only adds HfO₂ to HfO₂, which should shift nothing, yet its vacuum step lies 0.21 ± 0.05 V from that of the stack with no layer, for an unknown cause. So the zero of these shifts is unsure by about that much, and those from the blank were mostly more negative than the measured ones. This layer's mean shift is negative from the blank and positive from the stack with no layer, so the calculation doesn't show which way it moves a threshold.", "threshold_shift_of_all_cells_V": {"mean": -0.13, "standard_error": 0.082, "cells": 127, "mean_from_the_stack_with_no_layer": 0.084}, "r2SCAN": {"vacuum_step_hafnia_less_silica_eV": -1.545, "slab_gap_eV": 4.164, "highest_filled_state_shares": {"O": 0.95, "Si": 0.0, "Hf": 0.05, "Y": 0.0, "Ta": 0.0}, "lowest_empty_state_shares": {"O": 0.43, "Si": 0.01, "Hf": 0.44, "Y": 0.01, "Ta": 0.12}, "threshold_shift_V": 0.202, "largest_force_left_eV_per_angstrom": 0.169, "dopants": {"Ta": {"effective_coordination_number": 4.28, "oxygen_bond_angstrom": 1.893, "share_of_its_oxygens_on_Si": 0.56, "share_of_its_oxygens_on_Hf": 0.44}, "Y": {"effective_coordination_number": 5.7, "oxygen_bond_angstrom": 2.289, "share_of_its_oxygens_on_Si": 0.45, "share_of_its_oxygens_on_Hf": 0.73}}, "Si_O_Si_bridges": 42, "oxygens_on_one_Si": 12, "O_O_bonds": 0}, "structure_from_the_learned_potentials": {"cell_angstrom": [10.5, 10.5, 28.0], "elements": "O O O O O Si Si O Si Si Si O Si Si O O O Si O Si Si O O Si Si Si O O O O O Si O O O O O O O O Si O O O Si O O O O O O O O Si O O O Si Si O Si Si Si O Si O Si O O O O O Hf O O O Hf O Hf O O O O O O O Hf O O O Hf Hf O O O O Hf O O O O O O Hf Hf O Hf O Hf O O Hf O O Hf Hf O O Hf O Hf O Hf O Hf O Hf O O Hf O Hf O O Hf O O O O O O O Hf Hf O O O Y O Ta Y O O O O Ta", "tags": "101011000000111100101101001100010011001110100001010111001011010010110110211222221212112212212221212111111112222111222112211211122212121221211211111111111111", "positions_angstrom": [[10.233, 6.752, 12.04], [6.463, 9.793, 5.277], [5.274, 4.775, 11.866], [7.145, 3.904, 5.658], [5.73, 7.224, 11.774], [9.418, 0.855, 9.072], [5.062, 9.721, 6.115], [4.737, 3.018, 6.201], [2.286, 0.317, 6.194], [1.471, 7.931, 7.464], [6.609, 5.971, 8.55], [3.157, 4.156, 7.931], [10.304, 4.268, 14.439], [9.417, 5.359, 11.872], [1.357, 8.232, 9.062], [2.344, 6.808, 12.347], [5.326, 6.929, 8.176], [5.747, 4.28, 6.392], [8.846, 7.376, 16.689], [3.699, 2.698, 7.391], [1.287, 9.541, 10.037], [2.277, 2.579, 9.874], [3.79, 0.089, 5.558], [8.108, 6.151, 15.784], [8.681, 3.822, 6.226], [6.807, 9.943, 8.544], [10.34, 10.27, 9.83], [4.235, 1.461, 11.301], [4.597, 8.189, 6.005], [6.177, 4.528, 7.943], [0.676, 4.201, 8.57], [3.45, 1.458, 9.867], [8.748, 3.639, 7.845], [8.982, 10.395, 5.338], [10.036, 4.21, 12.852], [6.935, 5.805, 10.065], [1.889, 9.407, 6.906], [8.011, 6.479, 7.829], [9.69, 2.277, 9.792], [7.783, 0.626, 9.121], [2.164, 4.064, 9.218], [4.516, 2.015, 8.61], [2.836, 3.865, 13.089], [9.978, 0.842, 7.554], [9.97, 1.032, 5.938], [5.452, 10.163, 7.654], [8.366, 7.775, 5.515], [2.598, 0.033, 9.76], [2.732, 6.909, 7.211], [1.207, 8.983, 11.553], [0.962, 0.732, 5.33], [4.766, 9.546, 11.89], [5.794, 0.806, 13.506], [0.993, 7.696, 12.538], [9.45, 2.54, 5.579], [2.49, 1.681, 7.068], [7.87, 5.568, 12.365], [7.912, 9.303, 5.856], [6.063, 8.755, 11.396], [6.445, 9.042, 9.86], [9.066, 6.73, 6.57], [6.482, 5.795, 11.589], [4.341, 6.862, 6.866], [4.889, 5.607, 5.961], [4.378, 0.473, 12.608], [9.337, 5.275, 5.888], [9.721, 3.757, 9.149], [7.279, 9.114, 12.46], [0.046, 7.358, 6.9], [2.677, 5.057, 10.386], [9.418, 4.8, 10.352], [7.828, 9.237, 7.49], [9.46, 9.499, 21.183], [3.952, 5.952, 19.05], [2.457, 4.866, 16.964], [0.073, 0.749, 20.904], [6.791, 7.749, 22.274], [5.64, 2.499, 22.713], [4.2, 2.497, 21.194], [2.832, 9.49, 22.656], [6.73, 3.074, 18.53], [0.388, 5.999, 22.719], [3.979, 3.13, 18.818], [5.64, 6.002, 22.713], [4.948, 4.995, 16.35], [9.201, 2.432, 19.035], [6.792, 4.25, 22.279], [2.831, 5.994, 22.667], [3.381, 10.33, 16.756], [0.073, 4.247, 20.907], [9.457, 2.499, 21.186], [5.12, 9.368, 17.455], [2.795, 0.747, 20.708], [5.32, 4.247, 20.898], [2.832, 2.49, 22.672], [4.062, 5.937, 14.09], [9.459, 5.999, 21.182], [5.552, 0.922, 17.578], [0.388, 2.496, 22.723], [1.665, 2.245, 17.971], [8.716, 0.788, 17.244], [8.262, 9.765, 15.218], [5.433, 8.991, 15.125], [9.706, 9.406, 16.879], [5.137, 6.854, 15.558], [3.966, 9.155, 19.055], [2.68, 7.594, 18.524], [5.322, 7.745, 20.888], [4.203, 5.995, 21.193], [2.798, 7.735, 20.708], [8.079, 2.503, 22.651], [7.707, 7.606, 18.655], [6.993, 6.684, 14.792], [6.747, 5.79, 19.097], [1.54, 7.744, 22.293], [1.538, 4.244, 22.299], [8.048, 4.249, 20.694], [9.405, 5.545, 15.015], [5.375, 4.643, 18.275], [8.048, 0.753, 20.694], [6.789, 0.75, 22.277], [1.343, 6.135, 18.858], [3.606, 1.677, 17.341], [8.079, 9.5, 22.644], [1.974, 4.217, 18.739], [10.4, 4.169, 17.703], [7.358, 1.078, 18.656], [2.796, 4.237, 20.715], [0.389, 9.497, 22.72], [4.205, 9.495, 21.185], [0.526, 0.308, 16.237], [1.54, 0.745, 22.295], [3.634, 2.533, 15.64], [0.076, 7.75, 20.899], [8.436, 4.362, 18.613], [5.64, 9.499, 22.707], [8.08, 6.003, 22.646], [9.309, 9.133, 18.796], [8.05, 7.747, 20.692], [6.778, 9.55, 18.713], [9.226, 6.154, 19.09], [5.318, 0.749, 20.892], [10.328, 2.106, 17.081], [3.189, 4.363, 15.14], [0.889, 8.183, 14.07], [3.648, 7.715, 16.713], [1.032, 8.274, 17.144], [2.118, 9.659, 15.137], [7.7, 4.972, 16.806], [6.791, 9.805, 14.145], [0.484, 6.15, 16.721], [1.225, 4.932, 14.844], [3.145, 0.252, 13.575], [6.168, 7.571, 17.264], [10.06, 2.909, 15.26], [3.426, 5.28, 12.154]]}, "structure_after_r2SCAN": {"cell_angstrom": [10.5, 10.5, 28.0], "elements": "O O O O O Si Si O Si Si Si O Si Si O O O Si O Si Si O O Si Si Si O O O O O Si O O O O O O O O Si O O O Si O O O O O O O O Si O O O Si Si O Si Si Si O Si O Si O O O O O Hf O O O Hf O Hf O O O O O O O Hf O O O Hf Hf O O O O Hf O O O O O O Hf Hf O Hf O Hf O O Hf O O Hf Hf O O Hf O Hf O Hf O Hf O Hf O O Hf O Hf O O Hf O O O O O O O Hf Hf O O O Y O Ta Y O O O O Ta", "tags": "101011000000111100101101001100010011001110100001010111001011010010110110211222221212112212212221212111111112222111222112211211122212121221211211111111111111", "positions_angstrom": [[10.168, 6.946, 11.931], [6.463, 9.793, 5.277], [5.276, 4.768, 11.944], [7.145, 3.904, 5.658], [5.535, 7.207, 11.627], [9.407, 0.889, 9.071], [5.062, 9.721, 6.115], [4.737, 3.018, 6.201], [2.286, 0.317, 6.194], [1.471, 7.931, 7.464], [6.609, 5.971, 8.55], [3.157, 4.156, 7.931], [10.098, 4.622, 14.331], [9.353, 5.556, 11.759], [1.349, 8.264, 9.064], [2.266, 6.897, 12.275], [5.326, 6.929, 8.176], [5.747, 4.28, 6.392], [8.737, 7.824, 16.535], [3.699, 2.698, 7.391], [1.283, 9.592, 10.019], [2.293, 2.615, 9.892], [3.79, 0.089, 5.558], [7.997, 6.688, 15.558], [8.681, 3.822, 6.226], [6.807, 9.943, 8.544], [10.333, 10.31, 9.824], [4.289, 1.478, 11.237], [4.597, 8.189, 6.005], [6.177, 4.528, 7.943], [0.676, 4.201, 8.57], [3.454, 1.482, 9.848], [8.748, 3.639, 7.845], [8.982, 10.395, 5.338], [9.96, 4.42, 12.747], [6.897, 5.766, 10.06], [1.889, 9.407, 6.906], [8.011, 6.479, 7.829], [9.664, 2.318, 9.798], [7.779, 0.629, 9.12], [2.168, 4.086, 9.216], [4.516, 2.015, 8.61], [2.777, 4.07, 13.071], [9.978, 0.842, 7.554], [9.97, 1.032, 5.938], [5.452, 10.163, 7.654], [8.366, 7.775, 5.515], [2.588, 0.071, 9.724], [2.732, 6.909, 7.211], [1.213, 9.117, 11.567], [0.962, 0.732, 5.33], [4.646, 9.526, 11.869], [5.806, 0.744, 13.386], [0.956, 7.81, 12.504], [9.45, 2.54, 5.579], [2.49, 1.681, 7.068], [7.827, 5.785, 12.329], [7.912, 9.303, 5.856], [5.944, 8.752, 11.337], [6.376, 9.042, 9.82], [9.066, 6.73, 6.57], [6.412, 5.828, 11.568], [4.341, 6.862, 6.866], [4.889, 5.607, 5.961], [4.37, 0.507, 12.551], [9.337, 5.275, 5.888], [9.712, 3.794, 9.144], [7.182, 9.058, 12.356], [0.046, 7.358, 6.9], [2.692, 5.122, 10.339], [9.376, 4.917, 10.271], [7.828, 9.237, 7.49], [9.079, 9.996, 21.029], [3.632, 6.455, 18.941], [2.237, 5.211, 16.872], [-0.308, 1.246, 20.75], [6.411, 8.245, 22.12], [5.26, 2.996, 22.56], [3.82, 2.994, 21.04], [2.451, 9.987, 22.502], [6.422, 3.543, 18.331], [0.007, 6.496, 22.565], [3.634, 3.477, 18.801], [5.26, 6.499, 22.56], [4.729, 5.361, 16.329], [8.863, 2.929, 18.866], [6.412, 4.746, 22.125], [2.45, 6.49, 22.513], [3.069, 10.69, 16.641], [-0.307, 4.744, 20.753], [9.077, 2.996, 21.032], [4.867, 9.813, 17.3], [2.414, 1.244, 20.554], [4.94, 4.744, 20.744], [2.451, 2.986, 22.518], [4.015, 6.178, 14.015], [9.078, 6.496, 21.028], [5.208, 1.355, 17.509], [0.008, 2.993, 22.569], [1.297, 2.672, 17.904], [8.414, 1.216, 17.103], [8.143, 10.033, 15.109], [5.129, 9.326, 15.106], [9.494, 9.869, 16.789], [4.917, 7.214, 15.525], [3.675, 9.64, 18.904], [2.376, 8.098, 18.387], [4.941, 8.242, 20.734], [3.823, 6.492, 21.039], [2.417, 8.232, 20.554], [7.699, 2.999, 22.497], [7.445, 8.064, 18.51], [6.871, 7.433, 14.644], [6.44, 6.214, 18.85], [1.16, 8.241, 22.139], [1.158, 4.741, 22.145], [7.668, 4.746, 20.54], [9.268, 6.024, 14.76], [4.978, 5.026, 18.279], [7.667, 1.25, 20.54], [6.408, 1.246, 22.123], [1.024, 6.634, 18.591], [3.222, 2.005, 17.357], [7.699, 9.996, 22.49], [1.537, 4.682, 18.598], [10.118, 4.664, 17.527], [7.04, 1.541, 18.496], [2.415, 4.733, 20.561], [0.009, 9.993, 22.567], [3.824, 9.992, 21.031], [0.267, 0.788, 16.096], [1.16, 1.242, 22.141], [3.357, 2.84, 15.659], [-0.304, 8.246, 20.745], [8.1, 4.865, 18.38], [5.26, 9.996, 22.553], [7.7, 6.5, 22.492], [9.04, 9.605, 18.695], [7.67, 8.244, 20.538], [6.51, 10.013, 18.559], [8.895, 6.612, 18.97], [4.938, 1.246, 20.738], [10.0, 2.551, 16.967], [3.04, 4.659, 15.093], [0.851, 8.255, 14.067], [3.367, 8.009, 16.58], [0.824, 8.796, 16.988], [1.872, 10.044, 14.994], [7.507, 5.51, 16.519], [6.694, 9.698, 14.085], [0.408, 6.664, 16.387], [1.06, 5.176, 14.736], [3.088, 0.439, 13.478], [5.941, 8.017, 17.147], [9.673, 3.335, 15.168], [3.429, 5.427, 12.103]]}, "run_times": ["melt and quench of 2 cells with the learned potential PET-MAD, 64 runs (156 atoms): 2,221 to 5,518 s each on 4 vCPUs (AMD EPYC, Intel Xeon).", "r²SCAN relaxation, 127 runs (156 atoms): 96 to 543 s each on 16 vCPUs (AMD EPYC, Intel Xeon).", "HSE06 single point, 4 runs (156 atoms): 345 to 803 s each on 16 vCPUs (AMD EPYC, Intel Xeon)."]}